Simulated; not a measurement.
{"formula": "BaPdSbO6", "space_group": "P312", "property": "relaxed structure and formation energy", "method": {"name": "r²SCAN", "program": "dft", "known_error": "On oxides and halides in our tests, it missed measured formation enthalpies by 0.07 eV per atom and volumes by 1% on average. Its competing phases and elements may have used any of our builds. Put on one zero, their energies agreed within 0.13 meV per atom in nine of ten, but about one magnetic run in fifty ended in another state."}, "notes": ["A learned potential took the relaxation's first steps, and DFT finished it. No distortion of lower symmetry was looked for, except any that an order of spins or orbitals brings, so the crystal may be unstable against one.", "The values with spin–orbit coupling rest on a further run, with no atom moved and the spins started along c. All the others leave it out.", "The hull is built from a list of measured and predicted phases of these elements, in the same method. Most of those were relaxed by a learned potential and then loosely by DFT, which in a few left the potential's cell as it was.", "In our tests the cohesive energies of 22 transition metals missed by 0.4 eV per atom on average, and a compound carries its elements' errors in proportion.", "The states at the Fermi level are averaged over about 0.1 eV.", "The formation energy is relative to bcc Ba, fcc Pd (ferromagnetic in r²SCAN, unlike the real metal; the moments lower that metal by about 10 meV per Pd atom), rhombohedral Sb and O₂ molecules.", "Our list of phases has no other structure of this formula, so none was compared.", "Without a U, r²SCAN can turn an insulating oxide or halide with moments into a metal.", "r²SCAN can give a metal moments that are too large, or that the real one lacks, and can choose the wrong order."], "caution": "Some of these results are doubtful; see the notes after them.", "values": {"formation_energy_eV_per_atom": -1.478, "energy_above_hull_meV_per_atom": 103, "cohesive_energy_eV_per_atom": 4.34, "band_gap_eV": 0.0, "states_at_fermi_level_per_eV_per_atom": 0.45, "unenhanced_sommerfeld_coefficient_mJ_per_K2_per_mol_of_atoms": 1.06, "density_g_per_cm3": 5.49, "volume_Å3_per_atom": 15.52, "magnetic_order": "ferromagnetic", "kind_of_order_is_decided_in_this_method": false, "net_moment_μB_per_formula_unit": 1.0, "formation_energy_with_spin_orbit_eV_per_atom": -1.476, "band_gap_with_spin_orbit_eV": 0.0, "states_at_fermi_level_with_spin_orbit_per_eV_per_atom": 0.46, "dimensions_of_bonding": 3, "is_polar": false, "nearest_neighbours_Å": {"Pd–O": 1.98, "Sb–O": 1.99, "Ba–O": 2.69}, "neighbours": {"Ba": "6 O at 2.69 Å [BaO₆ octahedron, angles 80 to 100°]", "Pd": "6 O at 1.98 Å [PdO₆ octahedron, angles 81 to 98°]", "Sb": "6 O at 1.99 Å [SbO₆ octahedron, angles 80 to 98°]", "O": "1 Pd at 1.98 Å, 1 Sb at 1.99 Å (Pd–O–Sb 100°) and 1 Ba at 2.69 Å"}, "shortest_distances_of_other_pairs_Å": {"Pd–Sb": 3.03}, "lowest_mixture_of_other_formulas": [{"formula": "BaSb2O6", "space_group": "P-31m", "share_of_atoms": 0.5, "formation_energy_eV_per_atom": -2.075, "structure_is_from": "the Materials Project"}, {"formula": "BaPdO3", "space_group": "P6_3cm", "share_of_atoms": 0.238, "formation_energy_eV_per_atom": -1.664, "structure_is_by_analogy": true}, {"formula": "BaPd8O16", "space_group": "P2/c", "share_of_atoms": 0.198, "formation_energy_eV_per_atom": -0.733, "structure_is_by_analogy": true}, {"formula": "O2", "space_group": "C2/m", "share_of_atoms": 0.064, "formation_energy_eV_per_atom": -0.028, "structure_is_from": "the Materials Project"}], "energy_above_that_mixture_meV_per_atom": 103}, "structure": {"cell": {"a": 5.254, "c": 5.843}, "sites": [["Ba", "1a", 0, 0, 0], ["Pd", "1d", "1/3", "2/3", 0.5], ["Sb", "1f", "2/3", "1/3", 0.5], ["O", "6l", 0.0021, 0.381, 0.6909]], "relaxed_in": "r²SCAN", "before_relaxation": {"source": "a calculated one from the Alexandria database", "space_group": "P312", "cell": {"a": 5.34, "c": 5.886}, "sites": [["Ba", "1a", 0, 0, 0], ["Pd", "1d", "1/3", "2/3", 0.5], ["Sb", "1f", "2/3", "1/3", 0.5], ["O", "6l", 0.001, 0.3807, 0.6925]]}}, "notes_on_the_results": {"notes": ["Through its 6 O, Ba shares corners with 6 Pd and 6 Sb. Through its 6 O, Pd shares edges with 3 Sb, and corners with 6 Ba. Through its 6 O, Sb shares edges with 3 Pd, and corners with 6 Ba.", "The magnetic order is undecided, since the lowest states are too close to rank with confidence.", "The Pd ions lie on a symmetry axis and, by a rough count from the net moment, may have their d level partly filled. Uniform strains that split it led to no clearly lower state, but no run started from a Jahn–Teller distortion that alternates from ion to ion. So r²SCAN could have missed a gap that needs such a distortion, or an order of the orbitals or charges."]}, "run_times": {"relaxation_and_ground_state": ["The learned potential PET-MAD, first guess at the structure, which DFT may not use (9 atoms): 13 s on 4 vCPUs (AMD EPYC).", "r²SCAN single point, 9 runs: from 9 s (9 atoms, 150 k-points, light settings) to 19 s (18 atoms, 75 k-points, spin-polarised, light settings) on 4 vCPUs (AMD EPYC), summing to 2.3 min.", "r²SCAN single point, 6 runs (spin-polarised): from 8 s (9 atoms, 768 k-points) to 53 s (18 atoms, 96 k-points, light settings) on 16 vCPUs, summing to 3.5 min.", "r²SCAN relaxation, 5 runs (spin-polarised): from 15 s (9 atoms, 7×7×7 k-mesh, 6 steps) to 45 s (18 atoms, 128 k-points, 7 steps) on 16 vCPUs, summing to 2.7 min.", "r²SCAN single point with band energies, 3 runs (9 atoms, 768 k-points, spin-polarised): from 16 s (bands at 25 k-points) to 30 s (bands at 214 k-points) on 16 vCPUs (AMD EPYC), summing to 67 s.", "r²SCAN single point with density of states (9 atoms, 180 k-points, 1,440-point k-mesh for the density of states, spin-polarised): 11 s on 16 vCPUs (AMD EPYC).", "r²SCAN+SOC single point with density of states (9 atoms, 180 k-points, 1,440-point k-mesh for the density of states): 20 s on 16 vCPUs (AMD EPYC).", "Together these used 2.3 vCPU-hours."]}}